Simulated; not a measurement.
{"formula": "Y3Ni2Ga4", "space_group": "C2/m", "property": "optical response and colour of a metal", "method": {"name": "r²SCAN", "program": "dft", "known_error": "In our tests on 21 metals, its reflectance near 633 nm missed the measured one by 4 percentage points in the median, but by 19 to 28 in copper, TiN and AuAl₂, and in an earlier test by 38 in VN."}, "notes": ["The spectrum is that of independent particles, without local fields or spin–orbit coupling. The free electrons' damping isn't calculated, but taken as 0.1 eV. The transitions between bands are smeared by 0.1 eV, and their lifetimes, which would smooth peaks and dips, are left out.", "A reflectance is a flat surface's at normal incidence, and the colour is that of its mirror reflection in daylight. They and ε are means over polarisations. The film is free-standing and has that mean ε, and the sunlight is AM1.5G. The sphere is far smaller than the wavelength, and a value for a range is a mean over photon energy.", "The lowest plasmon is taken as the first energy at which ε₁ rises through zero with an ε₂ under 2, or under 5 if that zero is sharp. The strongest peak of energy loss can lie far higher. Over 8 eV ε₁ often grazes zero, so the plasmon can be many eV wide, and another zero could have counted. Its energy hasn't been tested against measurement."], "structure": {"cell": {"a": 10.406, "b": 4.245, "c": 8.3, "beta": 111.39}, "sites": [["Y", "2a", 0, 0, 0], ["Y", "4i", 0.3227, 0, 0.3562], ["Ni", "4i", 0.4005, 0, 0.7317], ["Ga", "4i", 0.0308, 0, 0.361], ["Ga", "4i", 0.2668, 0, 0.9195]], "relaxed_in": "r²SCAN", "starting_structure": "a calculated one from the Alexandria database"}, "values": {"unscreened_plasma_energy_of_free_electrons_eV": 2.99, "least_unscreened_plasma_energy_over_polarisations_eV": 2.55, "polarisation_of_plasmon_and_onset": "in the direction in which the crystal conducts best", "lowest_plasmon_eV": 14.08, "interband_onset_eV": null, "reflectance_percent": {"450 nm": 46, "550 nm": 49, "633 nm": 55, "650 nm": 56}, "permittivity_at_633_nm": {"ε1": -3.8, "ε2": 15}, "interband_ε2": {"0.5 eV": 65, "0.75 eV": 53, "1 eV": 47, "1.25 eV": 30, "1.5 eV": 24, "2 eV": 15, "3 eV": 11, "5 eV": 9.7}, "plasmonic_quality_−ε1/ε2_at_633_nm": 0.25, "colour_CIELAB": {"L*": 76, "a*": 3, "b*": 4, "C*": 5}, "sunlight_absorbed_by_an_opaque_piece_percent": 42, "daylight_through_a_10_nm_film_percent": 32, "width_of_hyperbolic_range_eV": 0.0, "absorption_of_a_small_sphere_in_water_um2_per_um3": {"400 to 700 nm": 19, "700 to 1350 nm": 5.3}, "mean_interband_ε2_from_800_to_2500_nm": 42}, "ground_state": {"method": "r²SCAN", "program": "dft", "energy_above_hull_meV_per_atom": 26, "magnetic_order": "none"}, "notes_on_the_results": {"notes": ["The free electrons' plasma energy is 2.99 eV (3.5 along b, 2.8 perpendicular to the bc plane and 2.5 along c). The plasmon is given for light polarised in the direction in which the crystal conducts best. That polarisation's ε₁ first rises through zero at 2.61 eV, but with an ε₂ of 10 that is too damped to count as a plasmon. The lowest zero that is sharp, or has little loss, is the plasmon at 14.08 eV.", "For light polarised in the direction in which the crystal conducts best, the ε₂ of the transitions between bands is already over 1 at 0.3 eV, the lowest energy that is looked at, so no onset is given. A clear window, in which it stays under 1 just above the plasmon, is looked for only where the plasmon lies under 5 eV.", "At 633 nm, depending on the polarisation, the reflectance runs from 49 to 58%, a contrast of 9 points.", "The absorption of a small sphere of it in water has no strong, clear peak between 0.5 and 5 eV, but rises to 55 μm² per μm³ by 5 eV. The sphere's plasmon needs ε₁ near −3.5 and a small ε₂.", "From 2.07 eV to 4.68 eV, ε₁ is negative for one polarisation and positive for another, and that is the widest of several such stretches. But to count as hyperbolic it has to be larger in size than ε₂ in both, and no such range is 0.05 eV wide. Within that stretch it comes nearest at 3.86 eV, where ε is −2.6 + 9.7i at 54° from c and 2.5 + 9.5i along b."]}, "run_times": {"this_property": ["r²SCAN single point with independent-particle optics (9 atoms, 400 k-points, 200-point k-mesh for the optics, 136 bands, k·p interpolation between the k-points): 49 s on 16 vCPUs (AMD EPYC)."]}}